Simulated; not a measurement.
{"formula": "BaF2", "space_group": "Pnma", "property": "band gap under pressure", "method": {"name": "r²SCAN, from cells of slightly less and more volume with the shape and atoms relaxed, at 0 K", "program": "dft", "known_error": "In our tests of r²SCAN on nine mostly stiff crystals without moments, the gap's dE/d ln V was on average 1.0 eV from the measured one and its dE/dP 7 meV per GPa, though a soft crystal's error per GPa can be many times that."}, "notes": ["The remaining notes are on the crystal's structure and ground state.", "A real form can lie above another if it is made at high pressure or temperature. DFT can also misrank two forms, as r²SCAN puts rutile above anatase, and hcp Co above bcc.", "The gap of a halide in r²SCAN is typically 25 to 35% too narrow, by our tests."], "values": {"gap_slope_with_pressure_meV_per_GPa": 21.7, "gap_slope_with_log_volume_eV": -1.3, "least_direct_gap_slope_with_log_volume_eV": -1.3, "hydrostatic_bulk_modulus_GPa": 59.9}, "measured": ["Measured: bulk modulus 79 GPa (PbCl2 type).", "Measured: bulk modulus 51 GPa (PbCl2 type)."], "structure": {"cell": {"a": 6.692, "b": 4.042, "c": 7.929}, "sites": [["Ba", "4c", 0.2492, 0.25, 0.1161], ["F", "4c", 0.3578, 0.25, 0.4308], ["F", "4c", 0.4699, 0.25, 0.8305]], "relaxed_in": "r²SCAN", "starting_structure": "a calculated one from the Materials Project"}, "ground_state": {"method": "r²SCAN", "program": "dft", "energy_above_hull_meV_per_atom": 20, "band_gap_eV": 7.75, "magnetic_order": "none"}, "notes_on_the_results": {"notes": ["With 2% less and more volume (steps of 0.02 in ln V), and the shape and atoms relaxed, the pressure changes by +1.26 and −1.14 GPa, which is a bulk modulus of 59.9 GPa. Each 1% of volume changes a by 0.42%, b by 0.37% and c by 0.21%.", "The r²SCAN gap changes by +25 meV when squeezed and by −27 meV when stretched, so dE/d ln V is −1.30 eV and dE/dP is 21.7 meV per GPa.", "The gap stays direct, so the least direct gap has nearly the same slope.", "The remaining notes are on the crystal's structure and ground state.", "The crystal lies 20 meV per atom above another structure of this formula, a measured one (COD 9009004) in space group Fm-3m."]}, "run_times": {"this_property": ["r²SCAN relaxation in a fixed cell, 8 runs (12 atoms, 200 k-points): from 7 s (2 steps) to 14 s (4 steps) on 16 vCPUs (AMD EPYC), summing to 74 s.", "r²SCAN single point with band energies, 3 runs (12 atoms, 54 k-points, bands at 54 k-points): 14 s each on 4 vCPUs (AMD EPYC), summing to 42 s.", "Together these used 23 vCPU-minutes."]}}